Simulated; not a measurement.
{"formula": "TlGaCl4", "space_group": "Pnma", "property": "lattice thermal conductivity", "of": {"temperature_K": 300}, "method": {"name": "harmonic phonons by finite displacements in r²SCAN+rVV10", "program": "Our DFT code for the forces and phonopy 4.13 for the interpolation, with our own scripts for the force constants and sums", "known_error": "In our tests of r²SCAN, 11 of 136 crystals with a measured structure had an imaginary mode, and in 7 crystals whose lowest mode was at 20i to 73i cm⁻¹, VASP's lay within 9 cm⁻¹ of it."}, "notes": ["The vibrations are calculated without spin–orbit coupling, which can shift them with such heavy atoms.", "The remaining notes are on the crystal's structure and ground state.", "Without spin–orbit coupling, the gap in r²SCAN+rVV10 of a halide of Tl or Pb is typically about 10% too narrow.", "With spin–orbit coupling a gap in r²SCAN+rVV10 is usually too narrow, so it needn't be nearer the real one than the gap without."], "caution": "Some of these results are doubtful; see the notes after them.", "values": {"conductivity_W_per_m_K": null}, "structure": {"cell": {"a": 10.564, "b": 6.959, "c": 9.275}, "sites": [["Tl", "4c", 0.1923, 0.25, 0.2113], ["Ga", "4c", 0.066, 0.25, 0.6869], ["Cl", "4c", 0.2409, 0.25, 0.5625], ["Cl", "4c", 0.3971, 0.25, 0.9471], ["Cl", "8d", 0.0675, -0.0016, 0.8275]], "relaxed_in": "r²SCAN+rVV10", "starting_structure": "a calculated one from the Materials Project"}, "ground_state": {"method": "r²SCAN+rVV10", "program": "our DFT code", "energy_above_hull_meV_per_atom": 0, "magnetic_order": "none"}, "notes_on_the_results": {"notes": ["No conductivity was calculated, since the Boltzmann equation needs every phonon to be real.", "There are imaginary modes at 6 of the 8 wavevectors that were calculated. The lowest calculated mode is 22i cm⁻¹ at Γ. It has 69% of its kinetic energy on Cl and 25% on Tl. Cl moves furthest. So the crystal would probably distort at 0 K, unless zero-point motion prevents it. Heat can make such a structure stable, which harmonic phonons can't show."]}, "run_times": {"this_property": ["Our DFT code, r²SCAN+rVV10 single point (24 atoms, 16 k-points): 23 s on 4 vCPUs (AMD EPYC).", "Our DFT code, r²SCAN+rVV10 single point, 92 runs: from 9 s (24 atoms, 16 k-points) to 35 s (48 atoms, 8 k-points) on 16 vCPUs, summing to 30 min.", "Our DFT code, r²SCAN DFPT permittivity and Born charges with their ground state (24 atoms, 16 k-points, further k-points of its own for the field's response): 33 s on 16 vCPUs (AMD EPYC).", "phonopy, phonon spectrum and thermal properties from given force constants (24 atoms): 5 s on 4 vCPUs (AMD EPYC).", "phonopy, phonon density of states from given force constants (24 atoms): 3 s on 4 vCPUs (AMD EPYC).", "Together these used 8.3 vCPU-hours."]}}